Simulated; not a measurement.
{"formula": "Pd5Zn6", "space_group": "Immm", "property": "plasma frequency and Fermi velocity", "method": {"name": "r²SCAN", "program": "The DFT code and BoltzTraP2 26.3.1", "known_error": "In our tests on 28 metals, its plasma frequencies missed the measured ones by 13% in the median and were mostly too high, most of all in the magnets Fe and FeSn, at 1.7 and 2.6 times the measured."}, "notes": ["BoltzTraP2 interpolated the bands from 578 irreducible k-points. The sums over the Fermi surface are at 300 K, without spin–orbit coupling. The plasma frequency is Drude's, unscreened. All electrons are taken to have one mean free path λ, which isn't calculated. Correlations that make electrons heavier are left out."], "structure": {"cell": {"a": 4.295, "b": 5.849, "c": 12.851}, "sites": [["Pd", "2a", 0, 0, 0], ["Pd", "4i", 0, 0, 0.3272], ["Pd", "4j", 0.5, 0, 0.1612], ["Zn", "4h", 0, 0.229, 0.5], ["Zn", "8l", 0, 0.2614, 0.1608]], "relaxed_in": "r²SCAN", "starting_structure": "a calculated one from the Alexandria database"}, "values": {"plasma_frequency_eV": 5.57, "rms_fermi_velocity_1e5_m_per_s": 7.41, "resistivity_times_mean_free_path_1e-16_ohm_m2": 13.1, "lowest_plasma_frequency_eV": 4.82, "highest_plasma_frequency_eV": 6.25, "resistivity_times_mean_free_path_along_best_axis_1e-16_ohm_m2": 10.8, "resistivity_times_mean_free_path_along_worst_axis_1e-16_ohm_m2": 16.6}, "ground_state": {"method": "r²SCAN", "program": "dft", "energy_above_hull_meV_per_atom": 37, "magnetic_order": "none"}, "notes_on_the_results": {"notes": ["The plasma frequency is 6.25 eV along a, 5.54 along c and 4.82 along b, with a root mean square of 5.57. On their own k-mesh, these sums have 0.32 states per eV and atom at the Fermi level.", "The resistivity times λ is 10.8 × 10⁻¹⁶ Ω m² along a, 13.1 along c and 16.6 along b, with a harmonic mean of 13.1."]}, "run_times": {"this_property": ["r²SCAN single point with band energies, 5 runs (11 atoms, 320 k-points): from 10 s (bands at 93 k-points) to 29 s (bands at 578 k-points) on 16 vCPUs (AMD EPYC), summing to 93 s.", "BoltzTraP2, band interpolation and Boltzmann transport, 3 runs (11 atoms, 6 bands): from 12 s (93 irreducible k-points) to 14 s (578 irreducible k-points) on 4 vCPUs (Intel Xeon), summing to 38 s.", "Together these used 27 vCPU-minutes."]}}